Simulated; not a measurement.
{"formula": "SrSnOTe", "space_group": "Pnma", "property": "electronic permittivity and Born charges", "method": {"name": "HSE06 perturbation theory, with the ions held, on the structure from r²SCAN+rVV10", "program": "dft", "known_error": "In our tests of HSE06 on 19 crystals without moments, the electronic permittivity was typically 2% from the measured one, and at worst 35% too low."}, "notes": ["The indices and the reflectance, at normal incidence, hold well below the gap and above the vibrations, and the polarisability is by Clausius and Mossotti's relation. A single permittivity is a mean over directions, and the single index and the reflectance follow from the mean electronic permittivity. The principal indices are listed lowest first, and the birefringence is their spread.", "Tensors have x along a and y in the plane of a and b, and a Born tensor is that of the atom at its site's listed position, with a row for each direction of the field.", "The structure's stability wasn't tested in HSE06.", "The values leave out spin–orbit coupling.", "The remaining notes are on the crystal's structure and ground state.", "The gap in r²SCAN+rVV10 is typically 20 to 30% too narrow, by our tests."], "caution": "Some of these results are doubtful; see the notes after them.", "values": {"electronic_permittivity": 8.67, "refractive_index": 2.95, "principal_refractive_indices": [2.38, 3.074, 3.303], "birefringence": 0.922, "reflectance_below_the_gap": 0.243, "electronic_polarisability_Å3_per_formula_unit": 17.7, "electronic_permittivity_tensor": [[9.45, 0, 0], [0, 10.9, 0], [0, 0, 5.67]], "born_charges_e": [{"site": "Sr", "mean": 2.9, "tensor": [[2.68, 0, -0.1], [0, 2.9, 0], [0.02, 0, 3.13]]}, {"site": "Sn", "mean": 3.14, "tensor": [[3.62, 0, 1.81], [0, 3.91, 0], [0.44, 0, 1.87]]}, {"site": "O", "mean": -2.79, "tensor": [[-2.65, 0, -0.13], [0, -2.43, 0], [-0.5, 0, -3.29]]}, {"site": "Te", "mean": -3.25, "tensor": [[-3.64, 0, -0.04], [0, -4.38, 0], [-0.29, 0, -1.71]]}]}, "structure": {"cell": {"a": 8.511, "b": 4.299, "c": 11.291}, "sites": [["Sr", "4c", 0.1631, 0.25, 0.0574], ["Sn", "4c", 0.0646, 0.25, 0.7301], ["O", "4c", 0.4727, 0.25, 0.6046], ["Te", "4c", 0.1603, 0.25, 0.3573]], "relaxed_in": "r²SCAN+rVV10", "starting_structure": "a calculated one from the Open Quantum Materials Database"}, "ground_state": {"method": "r²SCAN+rVV10", "program": "dft", "energy_above_hull_meV_per_atom": 57, "magnetic_order": "none"}, "notes_on_the_results": {"notes": ["Those differ slightly, which adds to the error of any difference between the runs, and can by itself fail a check.", "The field's first k-mesh was too coarse, so HSE06's response is from a finer one.", "Where the gap without exact exchange is narrow or closed, as it is here, HSE06's electronic permittivity can be far off.", "The remaining notes are on the crystal's structure and ground state.", "The crystal's relaxation moved far from the starting structure."]}, "run_times": {"this_property": ["HSE06 single point (16 atoms, 24 k-points): 46 s on 16 vCPUs (Intel Xeon).", "HSE06 DFPT permittivity and Born charges with their ground state (16 atoms, 24 k-points): 14 min on 32 vCPUs (Intel Xeon).", "r²SCAN DFPT permittivity and Born charges with their ground state (16 atoms, 24 k-points): 2.2 min on 16 vCPUs (Intel Xeon).", "r²SCAN DFPT permittivity and Born charges with their ground state (16 atoms, 60 k-points, 240-point k-mesh for the density and further k-points of its own for the field's response): 2.4 min on 16 vCPUs (AMD EPYC).", "HSE06 DFPT permittivity and Born charges with their ground state (16 atoms, 72 k-points, further k-points of its own for the field's response): 8.8 min on 32 vCPUs (Intel Xeon).", "Together these used 14 vCPU-hours."]}}